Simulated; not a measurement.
{"material": "amorphous SiO₂/largely crystalline HfO₂ with an oxide layer of 50% Ca and 50% Sc", "family": "dipole layers between amorphous silica and largely crystalline hafnia", "design": {"dopant": "Sc", "codopant": "Ca", "share": 50}, "added_cations_1e14_per_cm2": {"Ca": 3.63, "Sc": 3.63}, "method": "Learned potentials made this structure. NEP89 quenched the two films, and PET-MAD relaxed them, and then, with every mass set to 25 u, melted the middle of the stack at 5000 K, held it at 3200 K for 4.5 ps, cooled it to 1400 K in 9 ps and then to 100 K, and relaxed it. r²SCAN at 500 eV (PAW, Γ point, dipole correction) then relaxed it for up to 12 steps, towards 0.12 eV/Å. Atoms tagged 0 stayed where the potentials put them, and those tagged 2 moved as one body. The undoped stacks' and crystalline oxides' values were calculated beforehand in the DFT code, with the same PAW files. A threshold shift is the vacuum step of a blank, which is the same stack with a layer of HfO₂, less this stack's.", "check_against_measurements": "This method missed its check: for six elements, differences between mean shifts were 0.32 V off, where 0.25 was allowed and predicting no change gives 0.44. That supports a large change's direction, and not its size. The other quantities are unchecked. No measured shift was compared for Ca. Measured with Sc alone, in other stacks: −0.05 V for a whole film of its oxide, with fixed charge taken out (Adachi et al., ECS Transactions 11(4), 157, 2007).", "limits": "There is no silicon channel, gate metal or fixed charge, and the layer was put at the interface by hand. The potentials have no explicit long-range electrostatics. PET-MAD's energies favour large dipoles more than r²SCAN's do, so it probably exaggerates differences between layers. The slab's free faces can set its gap. The melt's height is fixed by an assumed volume for each oxide, which the added thickness mostly repeats.", "note": "This is one small glass. Its step scatters from glass to glass by 0.6 to 1.2 V, depending on the layer, so only the mean of many is a prediction. A state's shares are as the DFT code divides it among the atoms, and another division would give other shares.", "zero_of_the_shifts": "The blank only adds HfO₂ to HfO₂, which should shift nothing, yet its vacuum step lies 0.26 ± 0.05 V from that of the stack with no layer, for an unknown cause. So the zero of these shifts is unsure by about that much, and those from the blank were mostly more negative than the measured ones.", "threshold_shift_of_all_cells_V": {"mean": -0.496, "standard_error": 0.076, "cells": 128, "mean_from_the_stack_with_no_layer": -0.231}, "r2SCAN": {"vacuum_step_hafnia_less_silica_eV": -1.695, "slab_gap_eV": 3.536, "highest_filled_state_shares": {"O": 0.94, "Si": 0.05, "Hf": 0.0, "Sc": 0.0, "Ca": 0.01}, "lowest_empty_state_shares": {"O": 0.37, "Si": 0.0, "Hf": 0.44, "Sc": 0.18, "Ca": 0.01}, "threshold_shift_V": 0.299, "largest_force_left_eV_per_angstrom": 0.11, "dopants": {"Ca": {"effective_coordination_number": 4.66, "oxygen_bond_angstrom": 2.371, "share_of_its_oxygens_on_Si": 0.42, "share_of_its_oxygens_on_Hf": 0.63}, "Sc": {"effective_coordination_number": 4.67, "oxygen_bond_angstrom": 2.077, "share_of_its_oxygens_on_Si": 0.32, "share_of_its_oxygens_on_Hf": 0.77}}, "Si_O_Si_bridges": 43, "oxygens_on_one_Si": 10, "O_O_bonds": 0}, "structure_from_the_learned_potentials": {"cell_angstrom": [10.5, 10.5, 29.0], "elements": "O O Si O Si O O O O O Si Si O O O O O O O Si O O Si O O O O O Si O O O O Si O Si O Si O O Si O O O Si O O O Si O Si Si Si Si Si O O O O O O O O O Si Si Si Si O Si O Si O O O Hf O O O O O O O Hf Hf O O O O O Hf Hf O O O O O O Hf Hf O O Hf O Hf O O Hf Hf O Hf Hf O O Hf O Hf O O Hf O O O O O O Hf O Hf O O Hf O O O Hf O Hf Hf O O Hf Hf O O Sc Sc O O O O Ca O O Ca O Ca Sc Sc Ca O O", "tags": "111011001000011111000100110010101011101010011011010000000011000001111111212212121112222111212211112111111221122112221222212122221122111211222112111111111111111111", "positions_angstrom": [[8.004, 2.358, 14.145], [10.148, 4.159, 9.381], [2.154, 0.555, 9.625], [2.556, 7.418, 8.836], [3.36, 2.728, 13.03], [2.349, 1.442, 13.036], [2.048, 0.667, 8.009], [3.734, 3.728, 6.075], [1.69, 9.525, 9.98], [0.396, 8.59, 7.791], [4.088, 7.032, 8.486], [5.14, 9.681, 6.956], [4.251, 5.845, 7.398], [4.578, 2.322, 12.0], [4.906, 10.227, 11.894], [0.137, 9.188, 14.889], [0.176, 7.327, 10.097], [1.002, 6.011, 12.199], [7.866, 5.01, 7.686], [4.957, 4.532, 6.76], [5.914, 10.472, 8.158], [8.234, 0.034, 9.477], [1.022, 4.642, 8.649], [4.654, 8.32, 7.696], [6.34, 1.495, 10.468], [6.401, 8.867, 10.268], [7.579, 8.41, 7.987], [7.849, 2.363, 8.426], [0.873, 1.34, 12.241], [9.134, 9.117, 5.914], [1.244, 1.461, 10.614], [1.551, 3.405, 7.737], [7.426, 4.335, 10.003], [1.189, 8.236, 9.139], [7.381, 9.694, 12.597], [10.162, 6.651, 11.515], [5.51, 7.703, 12.305], [7.139, 3.821, 8.506], [3.322, 6.497, 11.731], [9.204, 5.132, 5.543], [2.276, 5.291, 11.482], [6.347, 9.361, 5.881], [3.873, 10.435, 6.283], [2.029, 4.99, 9.882], [6.113, 9.124, 11.848], [7.524, 7.031, 5.8], [5.578, 5.099, 11.863], [2.6, 3.958, 12.284], [2.306, 0.413, 6.425], [3.715, 0.898, 9.914], [7.704, 5.474, 6.138], [7.001, 9.549, 8.981], [0.225, 5.644, 5.931], [2.143, 3.384, 6.195], [7.676, 8.526, 6.362], [5.615, 3.677, 7.977], [6.231, 4.824, 5.731], [2.024, 1.841, 5.692], [4.948, 6.673, 9.785], [8.792, 2.452, 10.863], [0.423, 7.21, 5.475], [0.58, 5.734, 7.525], [1.295, 9.807, 5.76], [1.266, 4.502, 5.366], [0.193, 8.676, 6.2], [4.95, 6.444, 11.421], [8.97, 4.065, 10.47], [7.848, 1.555, 9.851], [9.179, 5.335, 11.472], [7.974, 1.609, 15.58], [9.472, 2.098, 16.09], [4.871, 1.083, 11.02], [9.146, 6.918, 21.799], [3.879, 0.528, 19.951], [7.397, 9.67, 23.573], [5.65, 8.381, 23.193], [4.152, 3.158, 14.34], [2.151, 4.398, 21.609], [2.173, 9.19, 17.087], [3.901, 1.988, 23.631], [8.468, 2.39, 18.933], [7.404, 6.76, 17.276], [2.029, 6.179, 17.76], [9.153, 3.139, 23.197], [0.398, 0.554, 22.098], [5.655, 4.389, 21.612], [0.402, 1.988, 23.626], [5.969, 10.437, 17.872], [9.407, 4.994, 17.766], [4.687, 5.886, 17.275], [9.148, 8.382, 23.191], [8.995, 6.892, 18.584], [3.894, 9.672, 23.567], [7.398, 7.23, 23.619], [2.372, 1.494, 17.982], [0.524, 0.528, 20.068], [3.804, 5.793, 19.965], [0.678, 3.286, 19.073], [7.398, 5.798, 22.093], [6.923, 8.876, 16.567], [7.235, 0.349, 19.98], [9.737, 7.768, 12.566], [5.337, 9.487, 19.537], [8.626, 8.897, 18.114], [0.624, 2.232, 17.398], [3.896, 7.232, 23.619], [3.899, 4.427, 23.565], [1.998, 7.004, 19.515], [0.221, 9.041, 16.779], [0.394, 9.673, 23.563], [3.897, 5.801, 22.093], [0.879, 5.624, 16.154], [7.713, 5.604, 19.774], [7.403, 1.986, 23.634], [3.899, 0.554, 22.105], [0.4, 4.428, 23.56], [2.105, 10.208, 19.0], [5.652, 9.64, 21.614], [2.149, 6.92, 21.795], [5.653, 3.136, 23.2], [2.152, 1.668, 21.811], [6.037, 7.727, 19.175], [5.648, 6.914, 21.803], [6.734, 4.931, 14.94], [2.146, 9.644, 21.609], [9.151, 4.393, 21.609], [2.152, 3.14, 23.195], [5.652, 1.665, 21.818], [6.589, 1.854, 18.529], [6.823, 2.23, 16.574], [9.149, 1.668, 21.813], [7.4, 0.551, 22.106], [0.193, 5.935, 19.956], [0.127, 2.675, 12.767], [10.445, 0.304, 17.7], [2.148, 8.384, 23.188], [3.421, 8.537, 19.261], [5.585, 5.754, 18.977], [0.398, 5.803, 22.087], [7.403, 4.426, 23.567], [9.143, 9.643, 21.612], [9.394, 4.054, 19.513], [8.107, 6.116, 15.489], [0.399, 7.232, 23.615], [0.123, 10.47, 12.61], [9.032, 9.402, 13.566], [3.495, 7.497, 16.612], [9.813, 5.245, 14.801], [0.62, 8.469, 19.108], [5.414, 3.469, 18.687], [7.868, 10.492, 15.572], [2.963, 3.028, 19.694], [7.852, 7.989, 14.949], [1.116, 3.608, 15.985], [5.124, 3.933, 16.146], [2.139, 6.808, 15.187], [1.486, 8.225, 13.353], [9.903, 3.255, 14.413], [9.249, 10.35, 19.436], [6.3, 3.57, 13.085], [10.054, 7.11, 16.781], [5.106, 8.453, 16.11]]}, "structure_after_r2SCAN": {"cell_angstrom": [10.5, 10.5, 29.0], "elements": "O O Si O Si O O O O O Si Si O O O O O O O Si O O Si O O O O O Si O O O O Si O Si O Si O O Si O O O Si O O O Si O Si Si Si Si Si O O O O O O O O O Si Si Si Si O Si O Si O O O Hf O O O O O O O Hf Hf O O O O O Hf Hf O O O O O O Hf Hf O O Hf O Hf O O Hf Hf O Hf Hf O O Hf O Hf O O Hf O O O O O O Hf O Hf O O Hf O O O Hf O Hf Hf O O Hf Hf O O Sc Sc O O O O Ca O O Ca O Ca Sc Sc Ca O O", "tags": "111011001000011111000100110010101011101010011011010000000011000001111111212212121112222111212211112111111221122112221222212122221122111211222112111111111111111111", "positions_angstrom": [[8.154, 2.375, 13.949], [10.151, 4.164, 9.386], [2.185, 0.53, 9.613], [2.556, 7.418, 8.836], [3.434, 2.798, 12.994], [2.348, 1.572, 13.035], [2.048, 0.667, 8.009], [3.734, 3.728, 6.075], [1.657, 9.524, 10.002], [0.396, 8.59, 7.791], [4.088, 7.032, 8.486], [5.14, 9.681, 6.956], [4.251, 5.845, 7.398], [4.549, 2.388, 11.863], [4.951, 10.29, 11.978], [0.318, 9.115, 14.727], [0.179, 7.283, 10.038], [0.981, 5.998, 12.154], [7.866, 5.01, 7.686], [4.957, 4.532, 6.76], [5.914, 10.472, 8.158], [8.248, 0.026, 9.463], [1.022, 4.642, 8.649], [4.654, 8.32, 7.696], [6.358, 1.482, 10.465], [6.374, 8.913, 10.28], [7.579, 8.41, 7.987], [7.849, 2.363, 8.426], [0.907, 1.493, 12.174], [9.134, 9.117, 5.914], [1.331, 1.514, 10.565], [1.551, 3.405, 7.737], [7.42, 4.325, 10.014], [1.189, 8.236, 9.139], [7.42, 9.678, 12.604], [10.154, 6.66, 11.47], [5.478, 7.752, 12.313], [7.139, 3.821, 8.506], [3.271, 6.606, 11.691], [9.204, 5.132, 5.543], [2.288, 5.33, 11.462], [6.347, 9.361, 5.881], [3.873, 10.435, 6.283], [2.051, 4.972, 9.876], [6.129, 9.157, 11.872], [7.524, 7.031, 5.8], [5.488, 5.148, 11.9], [2.687, 4.085, 12.355], [2.306, 0.413, 6.425], [3.761, 0.766, 9.898], [7.704, 5.474, 6.138], [7.001, 9.549, 8.981], [0.225, 5.644, 5.931], [2.143, 3.384, 6.195], [7.676, 8.526, 6.362], [5.615, 3.677, 7.977], [6.231, 4.824, 5.731], [2.024, 1.841, 5.692], [4.95, 6.69, 9.79], [8.789, 2.449, 10.854], [0.423, 7.21, 5.475], [0.58, 5.734, 7.525], [1.295, 9.807, 5.76], [1.266, 4.502, 5.366], [0.193, 8.676, 6.2], [4.912, 6.504, 11.426], [8.979, 4.062, 10.474], [7.858, 1.544, 9.841], [9.148, 5.357, 11.461], [8.161, 1.641, 15.383], [9.648, 2.158, 15.884], [4.884, 1.076, 11.007], [9.263, 6.972, 21.617], [3.988, 0.587, 19.774], [7.514, 9.725, 23.391], [5.766, 8.436, 23.011], [4.324, 3.143, 14.263], [2.268, 4.452, 21.428], [2.304, 9.242, 16.9], [4.018, 2.042, 23.45], [8.684, 2.347, 18.745], [7.533, 6.873, 17.201], [2.211, 6.242, 17.588], [9.27, 3.193, 23.015], [0.515, 0.608, 21.917], [5.772, 4.444, 21.431], [0.519, 2.042, 23.444], [6.126, 10.513, 17.682], [9.323, 5.025, 17.572], [4.863, 5.952, 17.102], [9.264, 8.437, 23.01], [9.15, 6.986, 18.488], [4.011, 9.726, 23.385], [7.515, 7.284, 23.438], [2.504, 1.565, 17.818], [0.653, 0.61, 19.89], [3.942, 5.854, 19.784], [0.796, 3.399, 18.849], [7.515, 5.853, 21.911], [7.082, 8.91, 16.441], [7.328, 0.422, 19.809], [9.808, 7.846, 12.458], [5.471, 9.593, 19.358], [8.801, 8.981, 17.985], [0.778, 2.302, 17.2], [4.013, 7.286, 23.437], [4.016, 4.481, 23.383], [2.157, 7.061, 19.341], [0.352, 9.081, 16.617], [0.511, 9.727, 23.382], [4.014, 5.855, 21.911], [1.107, 5.7, 15.955], [7.827, 5.691, 19.659], [7.52, 2.04, 23.452], [4.016, 0.608, 21.923], [0.517, 4.483, 23.379], [2.217, 10.256, 18.809], [5.769, 9.695, 21.433], [2.266, 6.974, 21.613], [5.77, 3.19, 23.018], [2.268, 1.722, 21.629], [6.132, 7.831, 18.997], [5.765, 6.968, 21.621], [7.024, 4.902, 14.828], [2.263, 9.698, 21.427], [9.268, 4.447, 21.428], [2.268, 3.194, 23.013], [5.769, 1.719, 21.636], [6.759, 1.911, 18.321], [7.018, 2.259, 16.386], [9.266, 1.723, 21.631], [7.517, 0.605, 21.924], [0.29, 5.988, 19.743], [0.212, 2.907, 12.55], [10.619, 0.365, 17.517], [2.264, 8.438, 23.007], [3.548, 8.59, 19.053], [5.745, 5.836, 18.801], [0.515, 5.857, 21.906], [7.52, 4.481, 23.386], [9.26, 9.698, 21.431], [9.491, 4.11, 19.306], [8.318, 6.126, 15.475], [0.516, 7.287, 23.433], [0.066, 10.7, 12.593], [9.138, 9.462, 13.497], [3.67, 7.586, 16.46], [10.02, 5.37, 14.663], [0.797, 8.526, 18.942], [5.658, 3.564, 18.49], [8.092, 10.52, 15.417], [3.044, 3.078, 19.531], [8.064, 7.996, 14.893], [1.278, 3.69, 15.807], [5.337, 4.003, 15.99], [2.365, 6.853, 15.001], [1.635, 8.17, 13.179], [10.014, 3.389, 14.245], [9.364, 10.531, 19.227], [6.428, 3.576, 12.898], [10.258, 7.115, 16.724], [5.274, 8.528, 15.944]]}, "run_times": ["melt and quench of 2 cells with the learned potential PET-MAD, 64 runs (162 atoms): 2,606 to 8,072 s each on 4 vCPUs (AMD EPYC, Intel Xeon).", "r²SCAN relaxation, 128 runs (162 atoms): 84 to 991 s each on 16 vCPUs (AMD EPYC, Intel Xeon).", "HSE06 single point, 4 runs (162 atoms): 425 to 813 s each on 16 vCPUs (AMD EPYC, Intel Xeon)."]}